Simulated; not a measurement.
{"formula": "Na2MnN2", "space_group": "Ibam", "property": "orbital make-up of the electronic states", "method": {"name": "r²SCAN, with Löwdin's projections of the states", "program": "our DFT code", "known_error": "In our tests on 61 crystals, our DFT code and VASP agreed within 0.05 eV on a centre and 1 point on a share nine times in ten, but another choice of orbitals often changes a share by 10 to 60% of itself, and typically moves a centre by 0.1 eV, or by 0.3 for an early metal's d and 0.7 for a metal's p."}, "notes": ["Our DFT code projects the states on free atoms' orbitals, made orthogonal by Löwdin's method, and our own script averages over energy, so counts and shares are approximate.", "A shell's centre is the mean energy of the middle 80% of its filled states, over all its element's atoms, and its marks are the means around their 10% and 90% points. Its count includes its share of the bonds, so a formally empty shell has one too.", "What a shell has below the lowest energy that is counted, as in the 2s bands of N, O and F, is left out, so its count can be short.", "Energies are from the valence-band top, and states are counted down to −12 eV. A shell may have gaps between its marks, so its centre is a mean and needn't be a level. Weight in a distant band can pull a mark far out, and the centre too.", "The shares of the highest filled and the lowest empty state are means over any states that are degenerate with them. Those within 0.3 eV can differ, since a flatter band nearby can outweigh that state.", "The rest of the states lies in shells that aren't named, such as most elements' outer s, or in no orbital, as between the atoms. Most metals' empty p shells aren't projected on, so their neighbours' counts and shares take in part of that weight.", "The remaining notes are on the crystal's structure and ground state.", "r²SCAN can choose the wrong magnetic order, or give one to a crystal that really has none."], "caution": "The crystal's structure or ground state is in some doubt; see the notes after the results.", "values": {"filled_shells": {"Mn 3d": {"electrons_per_atom": 5.3, "centre_eV": -3.16, "lower_mark_eV": -5.3, "upper_mark_eV": -0.6}, "N 2p": {"electrons_per_atom": 4.3, "centre_eV": -3.7, "lower_mark_eV": -5.1, "upper_mark_eV": -1.4}}, "shares_within_0.3_eV_of_the_valence_band_top_percent": {"N 2p": 50, "Mn 3d": 45, "the rest": 4}, "shares_within_0.3_eV_of_the_conduction_band_bottom_percent": {"Mn 3d": 62, "N 2p": 28, "the rest": 10}, "shares_of_the_highest_filled_state_percent": {"N 2p": 53, "Mn 3d": 44, "the rest": 3}, "shares_of_the_lowest_empty_state_percent": {"Mn 3d": 66, "N 2p": 23, "the rest": 10}}, "structure": {"cell": {"a": 5.477, "b": 9.533, "c": 4.973}, "sites": [["Na", "8j", 0.1201, 0.3431, 0], ["Mn", "4a", 0, 0, 0.25], ["N", "8j", 0.1819, 0.096, 0]], "relaxed_in": "r²SCAN", "starting_structure": "a calculated one from the Alexandria database"}, "ground_state": {"method": "r²SCAN", "program": "our DFT code", "energy_above_hull_meV_per_atom": 0, "magnetic_order": "antiferromagnetic"}, "notes_on_the_results": {"notes": ["The remaining notes are on the crystal's structure and ground state.", "Without a U, the gap in r²SCAN of a compound with moments on an open d shell can be several times too narrow."]}, "run_times": {"this_property": ["Our DFT code, r²SCAN single point with density of states (20 atoms, 7×7×7 k-mesh, 13×13×13 k-mesh for the density of states, spin-polarised): 2.7 min on 16 vCPUs (AMD EPYC)."]}}